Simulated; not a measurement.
{"formula": "C30H38N4O6S2", "space_group": "P-1", "property": "effective masses", "method": {"name": "r²SCAN+rVV10 without spin–orbit coupling or phonons, as the bare bands' conductivity masses, averaged over each edge's carriers at 300 K", "program": "The DFT code and BoltzTraP2 26.3.1"}, "notes": ["A carrier's mass is the harmonic mean over directions.", "The distance to the next band is the least at one k-point, among the states within 0.1 eV of the edge.", "A density-of-states mass gives the effective density of states at 300 K, and can lie under the conductivity mass where a band isn't parabolic.", "Values are capped at 50 mₑ. A heavier mass is only rough, and the interpolation's noise can make it far too light.", "Coordinates of k are in the reciprocal axes of the conventional cell.", "The remaining notes are on the crystal's structure and ground state.", "In a crystal of molecules, the gap in r²SCAN+rVV10 was typically 35 to 45% narrower than by G₀W₀ in our tests."], "values": {"electron_mass_mₑ": 6.9, "electron_masses_by_direction_mₑ": {"along a": 2.5, "at 2° from the normal to the ac plane": 39, "at 8° from c": "over 50"}, "electron_density_of_states_mass_mₑ": 8.5, "effective_density_of_conduction_states_at_300_K_per_cm3": 6.2e+20, "conduction_bottom_at": "zone-boundary point k = (0.5, −0.5, 0)", "distance_to_the_next_conduction_band_eV": 0.01, "hole_mass_mₑ": 28, "hole_masses_by_direction_mₑ": {"at 2° from a": 11, "at 10° from the normal to the ab plane": "over 50", "at 3° from the normal to the ac plane": "over 50"}, "hole_density_of_states_mass_mₑ": 15, "effective_density_of_valence_states_at_300_K_per_cm3": 1.4e+21, "valence_top_at": "zone-boundary point k = (0, 0, 0.5)", "distance_to_the_next_valence_band_eV": 0.0}, "structure": {"cell": {"a": 5.577, "b": 9.51, "c": 14.239, "alpha": 101.58, "beta": 98.08, "gamma": 98.69}, "sites": [["C", "2i", 0.002, 0.3303, 0.212], ["C", "2i", 0.0217, 0.4491, 0.2897], ["C", "2i", 0.033, 0.5118, 0.9518], ["C", "2i", 0.0497, 0.8265, 0.4537], ["C", "2i", 0.0851, 0.8816, 0.2964], ["C", "2i", 0.1667, 0.8288, 0.5554], ["C", "2i", 0.1886, 0.8843, 0.3913], ["C", "2i", 0.1632, 0.1788, 0.7371], ["C", "2i", 0.1883, 0.2448, 0.2105], ["C", "2i", 0.2093, 0.7037, 0.8712], ["C", "2i", 0.1984, 0.2346, 0.5819], ["C", "2i", 0.2218, 0.4863, 0.3658], ["C", "2i", 0.3056, 0.2376, 0.6767], ["C", "2i", 0.3905, 0.2837, 0.2873], ["C", "2i", 0.407, 0.4031, 0.3634], ["H", "2i", 0.0032, 0.7311, 0.9855], ["H", "2i", 0.0139, 0.0695, 0.1015], ["H", "2i", 0.1622, 0.9318, 0.6051], ["H", "2i", 0.0715, 0.741, 0.5831], ["H", "2i", 0.1226, 0.4861, 0.7099], ["H", "2i", 0.1774, 0.4523, 0.9314], ["H", "2i", 0.1276, 0.5223, 0.1064], ["H", "2i", 0.1964, 0.9241, 0.2482], ["H", "2i", 0.233, 0.5797, 0.4251], ["H", "2i", 0.2827, 0.6978, 0.0186], ["H", "2i", 0.2965, 0.819, 0.8906], ["H", "2i", 0.3076, 0.0672, 0.1413], ["H", "2i", 0.3078, 0.2822, 0.5348], ["H", "2i", 0.36, 0.8187, 0.5586], ["H", "2i", 0.3827, 0.9299, 0.4171], ["H", "2i", 0.3499, 0.639, 0.8545], ["H", "2i", 0.4973, 0.2873, 0.7039], ["H", "2i", 0.4327, 0.5681, 0.5789], ["H", "2i", 0.4659, 0.7816, 0.7145], ["O", "2i", 0.1016, 0.1659, 0.9119], ["O", "2i", 0.4127, 0.0421, 0.8458], ["O", "2i", 0.4851, 0.3085, 0.8919], ["N", "2i", 0.1301, 0.6692, 0.9621], ["N", "2i", 0.1808, 0.1316, 0.1323], ["S", "2i", 0.3012, 0.1726, 0.8556]], "relaxed_in": "r²SCAN+rVV10", "starting_structure": "a measured one from the Crystallography Open Database"}, "ground_state": {"method": "r²SCAN+rVV10", "program": "dft", "energy_above_hull_meV_per_atom": 154, "magnetic_order": "none"}, "notes_on_the_results": {"notes": ["Electrons, whose edge lies at the zone-boundary point k = (0.5, −0.5, 0): 2.50 mₑ along a, 39.2 at 2° from the normal to the ac plane and 84 at 8° from c, with a harmonic mean of 6.85. Their density-of-states mass, with all bands and valleys, is 8.50 mₑ. At the edge's own wavevector, the next band lies 0.03 eV higher. Among the states within 0.1 eV of the edge, that vertical distance falls to about 0.01 eV.", "Holes, whose edge lies at the zone-boundary point k = (0, 0, 0.5): 11.0 mₑ at 2° from a, 80 at 10° from the normal to the ab plane and 310 at 3° from the normal to the ac plane, with a harmonic mean of 28.1. Their density-of-states mass, with all bands and valleys, is 14.7 mₑ. At the edge's own wavevector, the next band lies 0.02 eV lower. Among the states within 0.1 eV of the edge, that vertical distance falls to zero."], "on_the_method": {"known_error": "We have no test on crystals of molecules or on bands as narrow as its electrons' and holes', whose masses depend strongly on the functional, and whose real carriers often hop as small polarons."}}, "run_times": {"this_property": ["r²SCAN+rVV10 single point with band energies, 6 runs (80 atoms, 16 k-points): from 8 s (bands at 1 k-point) to 1.8 min (bands at 320 k-points) on 16 vCPUs, summing to 5.0 min.", "BoltzTraP2, band interpolation and Boltzmann transport (80 atoms, 7 bands, 405 irreducible k-points): 4 s on 4 vCPUs (Intel Xeon).", "Together these used 80 vCPU-minutes."]}}